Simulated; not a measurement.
{"formula": "Ni8IrS8", "space_group": "Fm-3m", "property": "electric field gradients and quadrupole couplings", "method": {"name": "r²SCAN", "program": "our DFT code", "known_error": "In our tests on 74 crystals, none a known magnet or with a U, 83 quadrupole couplings lay typically 10% from the measured ones, but small ones can be far off, and in four salts with nearly degenerate d orbitals Fe's Mössbauer splittings were mostly 1.6 to 3 times too large."}, "notes": ["The gradients are for atoms at rest. Vzz is the tensor's principal value of largest size. A coupling is the size of eQVzz/h, for the isotope's tabulated quadrupole moment Q (Stone, IAEA, INDC(NDS)-0833, 2021). A site's number counts its element's sites in the structure's order.", "Spin–orbit coupling is left out, which can move the gradients at and beside Ir. In our tests it moved some heavy elements' by next to nothing, and Bi's in Bi₂Se₃ by over half.", "The gradient at Ni is less sure than the known error says. In our repeats of gradients over 0.3 × 10²¹ V/m² that passed our other checks, our DFT code's and VASP's sizes differed by over a quarter at 17 of 48 sites of Ni and 12 of 44 of Ir, against 4% of all others.", "The gradients are those of the magnetic state, whose order, uneven filling of the orbitals or slight distortion can give a site a gradient or an asymmetry that the structure's symmetry forbids. Where it makes a site's atoms differ, the largest is given. An NQR line leaves out the hyperfine field of that order, which would split it."], "caution": "Some of these results are doubtful; see the notes after them.", "values": {"sites": {"Ni": {"Vzz_1e21_V_per_m2": -3.7, "asymmetry": 0.0, "isotope": "61Ni", "quadrupole_coupling_size_MHz": 14.5, "highest_NQR_line_MHz": 7.25}, "Ir": {"Vzz_1e21_V_per_m2": 0.0}, "S1": {"Vzz_1e21_V_per_m2": 0.0}, "S2": {"Vzz_1e21_V_per_m2": 3.89, "asymmetry": 0.0, "Vzz_axis": "along ⟨100⟩ (towards a neighbouring Ir)", "isotope": "33S", "quadrupole_coupling_size_MHz": 6.52, "highest_NQR_line_MHz": 3.26}}}, "structure": {"cell": {"a": 9.971}, "sites": [["Ni", "32f", 0.3731, 0.3731, 0.3731], ["Ir", "4a", 0, 0, 0], ["S", "8c", 0.25, 0.25, 0.25], ["S", "24e", 0.2409, 0, 0]], "relaxed_in": "r²SCAN", "starting_structure": "a guess, made by putting other elements into another crystal's structure, and relaxing or resizing it with learned potentials"}, "ground_state": {"method": "r²SCAN", "program": "our DFT code", "energy_above_hull_meV_per_atom": 0, "magnetic_order": "ferromagnetic", "kind_of_order_is_decided_in_this_method": false}, "notes_on_the_results": {"notes": ["By Löwdin's projections, S2's p orbital along the axis of Vzz holds 1.48 electrons, and the two across it 1.55 each on average. These counts move charge from anions to cations, so they compare only between sites with like neighbours, and to about 0.03 electron. In our tests an imbalance of under 0.2 electron followed the gradient poorly.", "At Ni, a coarser mesh of k-points may change the gradient by up to a quarter, or by 0.04 × 10²¹ V/m² where it is small.", "The remaining notes are on the crystal's structure and ground state.", "The magnetic order is undecided, since the lowest states are too close to rank with confidence. DFT often gives a metal weak moments that the real one lacks, so this one's may not be real."]}, "run_times": {"this_property": ["Our DFT code, r²SCAN single point with electric field gradients, 2 runs (17 atoms, spin-polarised): 14 s (7×7×7 k-mesh) and 23 s (9×9×9 k-mesh) on 16 vCPUs (AMD EPYC).", "Our DFT code, r²SCAN single point (17 atoms, 432 k-points, spin-polarised): 23 s on 16 vCPUs (AMD EPYC).", "Together these used 16 vCPU-minutes."]}}